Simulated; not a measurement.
{"formula": "Sc3MnIr4", "space_group": "P4/mmm", "property": "relaxed structure and formation energy", "method": {"name": "r²SCAN", "program": "our DFT code", "known_error": "On magnetic metals in our tests, it missed measured formation enthalpies by 0.08 eV per atom and volumes by 2% on average. Its competing phases and elements may have used any of our builds. Put on one zero, their energies agreed within 0.13 meV per atom in nine of ten, but about one magnetic run in fifty ended in another state."}, "notes": ["A learned potential took the relaxation's first steps, and DFT finished it. No distortion of lower symmetry was looked for, except any that an order of spins or orbitals brings, so the crystal may be unstable against one.", "The values with spin–orbit coupling rest on a further run, with no atom moved and the spins started along c. All the others leave it out. In our tests on six compounds, our DFT code and VASP differed by 0.01 eV per atom on average in the coupling's effect on the formation energy.", "The hull is built from a list of measured and predicted phases of these elements, in the same method. Most of those were relaxed by a learned potential and then loosely by DFT, which in a few left the potential's cell as it was.", "In our tests the cohesive energies of 22 transition metals missed by 0.4 eV per atom on average, and a compound carries its elements' errors in proportion.", "The states at the Fermi level are averaged over about 0.1 eV.", "A label such as Sc1 counts that element's sites, in the structure's order.", "The formation energy is relative to hcp Sc (ferromagnetic in r²SCAN, unlike the real metal; the moments lower that metal by about 40 meV per Sc atom), antiferromagnetic δ-Mn (lower in r²SCAN than its usual form) and fcc Ir.", "Our list of phases has no other structure of this formula, so none was compared.", "r²SCAN can give a metal moments that are too large, or that the real one lacks, and can choose the wrong order."], "caution": "Some of these results are doubtful; see the notes after them.", "values": {"formation_energy_eV_per_atom": -0.923, "energy_above_hull_meV_per_atom": 36, "cohesive_energy_eV_per_atom": 6.4, "band_gap_eV": 0.0, "states_at_fermi_level_per_eV_per_atom": 0.33, "unenhanced_sommerfeld_coefficient_mJ_per_K2_per_mol_of_atoms": 0.78, "density_g_per_cm3": 12.47, "volume_Å3_per_atom": 15.96, "magnetic_order": "antiferromagnetic", "kind_of_order_is_decided_in_this_method": false, "net_moment_μB_per_formula_unit": 0.0, "formation_energy_with_spin_orbit_eV_per_atom": -0.904, "band_gap_with_spin_orbit_eV": 0.0, "states_at_fermi_level_with_spin_orbit_per_eV_per_atom": 0.34, "dimensions_of_bonding": 3, "is_polar": false, "nearest_neighbours_Å": {"Mn–Ir": 2.68, "Sc–Ir": 2.76}, "neighbours": {"Sc1": "8 Ir at 2.77 Å and 6 Sc (4 at 3.18 and 2 at 3.25 Å)", "Sc2": "8 Ir (4 at 2.76 and 4 at 2.78 Å), 1 Mn at 3.05 Å and 5 Sc (4 at 3.18 and 1 at 3.25 Å)", "Mn": "8 Ir at 2.68 Å and 2 Sc at 3.05 Å", "Ir1": "8 Sc (4 at 2.77 and 4 at 2.78 Å) and 6 Ir (4 at 3.18, 1 at 3.22 and 1 at 3.23 Å)", "Ir2": "4 Mn at 2.68 Å, 4 Sc at 2.76 Å and 6 Ir (1 at 2.91, 4 at 3.18 and 1 at 3.23 Å)"}, "shortest_distances_of_other_pairs_Å": {"Mn–Mn": 3.18}, "lowest_mixture_of_other_formulas": [{"formula": "ScIr", "space_group": "Pm-3m", "share_of_atoms": 0.75, "formation_energy_eV_per_atom": -1.122, "structure_is_from": "the Materials Project"}, {"formula": "MnIr", "space_group": "P4/mmm", "share_of_atoms": 0.25, "formation_energy_eV_per_atom": -0.471, "structure_is_by_analogy": true}], "energy_above_that_mixture_meV_per_atom": 36}, "structure": {"cell": {"a": 3.184, "c": 12.593}, "sites": [["Sc", "1a", 0, 0, 0], ["Sc", "2g", 0, 0, 0.2579], ["Mn", "1b", 0, 0, 0.5], ["Ir", "2h", 0.5, 0.5, 0.128], ["Ir", "2h", 0.5, 0.5, 0.3844]], "relaxed_in": "r²SCAN", "before_relaxation": {"source": "a calculated one from the Alexandria database", "space_group": "P4/mmm", "cell": {"a": 3.209, "c": 12.578}, "sites": [["Sc", "1a", 0, 0, 0], ["Sc", "2g", 0, 0, 0.2592], ["Mn", "1b", 0, 0, 0.5], ["Ir", "2h", 0.5, 0.5, 0.1283], ["Ir", "2h", 0.5, 0.5, 0.3844]]}}, "notes_on_the_results": {"notes": ["The magnetic order is undecided, since the lowest states are too close to rank with confidence.", "A non-collinear magnetic order, of which none was calculated, is likely to be lower."]}, "run_times": {"relaxation_and_ground_state": ["The learned potential PET-OMat, first guess at the structure, which DFT may not use (8 atoms): 10 s on 4 vCPUs (Intel Xeon).", "Our DFT code, r²SCAN single point, 7 runs (spin-polarised): from 8 s (8 atoms, 72 k-points) to 43 s (8 atoms, 800 k-points) on 4 vCPUs (Intel Xeon), summing to 2.8 min.", "Our DFT code, r²SCAN single point, 8 runs (spin-polarised): from 14 s (16 atoms, 128 k-points, light settings) to 2.0 min (32 atoms, 200 k-points) on 16 vCPUs, summing to 6.3 min.", "Our DFT code, r²SCAN relaxation, 8 runs (spin-polarised): from 10 s (8 atoms, 676 k-points, 4 steps) to 3.1 min (32 atoms, 200 k-points, 4 steps) on 16 vCPUs, summing to 9.0 min.", "Our DFT code, r²SCAN single point with band energies (32 atoms, 200 k-points, bands at 108 k-points, spin-polarised): 1.7 min on 16 vCPUs (AMD EPYC).", "Our DFT code, r²SCAN single point with density of states (32 atoms, 48 k-points, 384-point k-mesh for the density of states, spin-polarised): 98 s on 16 vCPUs (Intel Xeon).", "Our DFT code, r²SCAN+SOC single point with density of states (32 atoms, 48 k-points, 384-point k-mesh for the density of states): 5.0 min on 16 vCPUs (Intel Xeon).", "Together these used 6.5 vCPU-hours."]}}